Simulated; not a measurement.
{"formula": "RbRuF5", "space_group": "C2/c", "property": "refractive index and optical absorption", "method": {"name": "r²SCAN by independent particles, moved to HSE06's gap, without excitons, local fields, phonons or spin–orbit coupling", "program": "dft", "known_error": "We have no test on magnets, and in our tests on 54 other crystals with direct gaps over 1.2 eV, it missed the refractive index measured below the gap by 3% on average."}, "notes": ["The onsets share the error of HSE06's gap. In our one test on a magnet of a 4d or 5d metal HSE06's gap was about 2 eV wider than the measured one, and in 44 magnetic insulators of 3d metals it missed by 0.7 eV on average.", "Coordinates of k are in the reciprocal axes of the conventional cell.", "The remaining notes are on the crystal's structure and ground state.", "r²SCAN can choose the wrong magnetic order, or give one to a crystal that really has none."], "caution": "Some of these results are doubtful; see the notes after them.", "values": {"refractive_index_at_long_wavelengths": 1.65, "electronic_permittivity": 2.72, "refractive_index_at_589_nm": 1.71, "refractive_index_at_589_nm_by_polarisation": {"along b": 1.63, "perpendicular to the bc plane": 1.65, "along c": 1.83}, "birefringence_at_long_wavelengths": 0.11, "birefringence_at_589_nm": 0.204, "abbe_number": null, "onset_of_direct_absorption_at_1_per_μm_eV": 2.56, "onset_above_band_gap_eV": 0.04, "onset_of_direct_absorption_at_10_per_μm_eV": 3.45, "direct_absorption_at_589_nm_per_μm": 0, "efficiency_of_an_ideal_solar_cell_0.5_μm_thick_by_direct_absorption_percent": 6.4}, "structure": {"cell": {"a": 7.92, "b": 7.772, "c": 7.519, "beta": 93.48}, "sites": [["Rb", "4e", 0, 0.5362, 0.25], ["Ru", "4a", 0, 0, 0], ["F", "4e", 0, -0.0854, 0.25], ["F", "8f", 0.0674, 0.2293, 0.0663], ["F", "8f", 0.2307, 0.0556, 0.4947]], "relaxed_in": "r²SCAN", "starting_structure": "a calculated one from the Alexandria database"}, "ground_state": {"method": "r²SCAN", "program": "dft", "energy_above_hull_meV_per_atom": 29, "magnetic_order": "antiferromagnetic"}, "notes_on_the_results": {"notes": ["Every transition is moved up by 1.80 eV, which makes the least direct gap 2.53 eV, as in HSE06. That is also its band gap, to within 0.02 eV.", "The transition across r²SCAN's least direct gap, at a point near k = (0.43, 0.03, −0.51), is forbidden or nearly so: its Kane energy 2|p|²/m is under 0.01 eV. No transition at that point up to 3.0 eV higher has a mean Kane energy of 1 eV.", "Some polarisation reaches 1 per μm at 2.53 eV, but from 2.72 to 2.93 eV none does, and only at 3.00 eV do they all. The first polarisation lies perpendicular to the ab plane and the last along b, 90° apart. In between, the strongest absorption falls back to 0.00 per μm, at 2.83 eV.", "Up to 10 eV, the mean ε₂, smoothed by 0.1 eV, has 5 peaks, of which the lowest in energy and the most prominent are 0.40 at 3.0 eV, 1.8 at 3.6 eV, 2.8 at 6.5 eV and 2.8 at 9.0 eV.", "The mean index rises by 0.0981 from 656 to 486 nm, for an Abbe number of 7.2, which doesn't count, since the crystal absorbs at or near those wavelengths.", "Sunlight (AM1.5G) offers 6.0 mA/cm² above the band gap of 2.52 eV, of which a film 500 nm thick on a mirror, with no reflection at its front, absorbs 3.2. With only the radiative loss of a perfect absorber with that gap, a film's efficiency would be 6.4%. That is as uncertain as the absorption near the edge.", "The shift exceeds the gap that it corrects, so the strength of the absorption near the edge is uncertain. Where that absorption is strong, the index is uncertain too, even at long wavelengths. In a magnet one shift for all transitions is crude, and those within an ion's own shell, which colour many such crystals, are missing.", "A weaker band lies below the main absorption, and the onset at 1 per μm may be either's.", "The remaining notes are on the crystal's structure and ground state.", "The crystal's relaxation moved far from the starting structure.", "The crystal lies 29 meV per atom above another structure of this formula, one built by analogy in space group P2_12_12_1.", "Against the structure on which the magnetic orders were first compared, the lowest one's relaxation shifts atoms by up to 0.09 Å.", "Without a U, the gap in r²SCAN of a compound with moments on an open d shell can be several times too narrow.", "The ground state leaves out spin–orbit coupling, which is strong on Ru, and can change or remove the moments, and with them the order and any gap."]}, "run_times": {"this_property": ["HSE06 single point with band energies (14 atoms, 32 k-points, bands at 1 k-point, spin-polarised): 45 s on 16 vCPUs (Intel Xeon).", "r²SCAN single point with independent-particle optics (14 atoms, 192 k-points, 48-point k-mesh for the optics, 118 bands, k·p interpolation between the k-points, spin-polarised): 1.8 min on 16 vCPUs (Intel Xeon).", "r²SCAN single point with independent-particle optics (14 atoms, 192 k-points, 1 k-point for the optics, 30 empty bands, spin-polarised): 2.4 min on 16 vCPUs (Intel Xeon).", "Together these used 79 vCPU-minutes."]}}